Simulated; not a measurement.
{"title": "H₂(g) + Cl* → H* + HCl(g), at a surface Ga atom on GaAs(110)", "sort": "exchange with a surface group", "process": "epitaxy on GaAs from the vapour, or its doping, pretreatment or contamination", "equation": "H₂(g) + Cl* → H* + HCl(g)", "surface": "GaAs(110): unreconstructed, and the face of cleavage rather than the usual one of growth. It is clean but for the reacting site. The site is two bonded surface atoms (Ga and As), of which the first bears Cl and the second H. The step takes place at the first of those two atoms. In the equation, * marks a group on the surface.", "molecules": ["hydrogen"], "series": [{"series": "exchange with a surface group, as the reaction changes (crystal: GaAs; face: (110); cover of the other sites: none; other atom's group: H; at a surface Ga atom)", "what_changes": "the reaction", "here": "H₂(g) + Cl* → H* + HCl(g)"}, {"series": "exchange with a surface group, as the crystal changes (reaction: H₂(g) + Cl* → H* + HCl(g); face: (110); cover of the other sites: none; other atom's group: H)", "what_changes": "the crystal", "here": "GaAs, at a surface Ga atom"}, {"series": "exchange with a surface group, as the face changes (reaction: H₂(g) + Cl* → H* + HCl(g); crystal: GaAs; cover of the other sites: none; other atom's group: H; at a surface Ga atom)", "what_changes": "the face", "here": "(110)"}], "method": {"slab": "The slab has 5 atomic layers, and was built at the bulk's r²SCAN+rVV10 lattice constants. Its lowest layer is held, as is the underside's ending of H. The top's reconstruction and cover were chosen, and weren't tested against others. For this record DFT relaxed all but the 24 held atoms of the slab's 74 (Ga₃₀As₃₀H₁₃Cl), in a periodic cell of 11.98 by 11.30 Å at 90° (1.35 nm²) that is 27.5 Å high.", "dft": "Plane-wave PAW DFT in our DFT code, with a cutoff of 510 eV (around which the plane waves fade out), a 2×2 mesh of k-points shifted from Γ by 0.5 and 0.5 of a step, Gaussian smearing of 0.02 eV and a dipole correction. Each gas is one molecule in a box, at the same cutoff. Structures were converged on r²SCAN+rVV10's own forces, to 0.03 eV/Å unless a doubt says otherwise, by our optimiser, in which a learned potential only chooses the next point. Each energy is then a single point with a search for lower electronic states, magnetic ones included. The values in HSE06-D3(BJ), rev-vdW-DF2, RPBE and ωB97M-V are such single points on r²SCAN+rVV10's structures, and not those methods' own minima or saddles. RPBE has no dispersion term, so can put a state that dispersion binds, as it does a large adsorbed molecule, far too high.", "search": "Paths were searched with the potential PET-MAD (PET-MAD-S 1.6, learned from r²SCAN without spin), with D3(BJ) added. From 1 choice of reacting atoms it relaxed 289 poses with the bonds half made, tried to climb from 10 of them to saddles, and drove the bonds from 30 other starts, and found 8 paths, repeats included. 3 of the lowest paths were then tried in DFT. A path, or another reaction altogether, may exist.", "zero_point_terms": "They are harmonic, from the vibrations of 8 atoms at and around the reacting bonds, with all the others held. Each is for r²SCAN+rVV10's own states, and needn't suit a method whose value is between others.", "warnings": "The optimiser's points go through the program's interface for dynamics, which can warn of a trajectory's energy whenever the search jumps to an unrelated structure. A real change of electronic state at a given structure shows against its single point, and is then listed as a doubt."}, "known_errors": ["This sort of step hasn't been checked against measurements. Where 17 of our saddles' energies from the gas were set against experiments, mostly for small molecules on silicon and metals, r²SCAN+rVV10 was off by 0.38 eV on average (70% of their mean size), and too low in 16. On the same structures the error was 0.30 eV (55%) in rev-vdW-DF2, 0.28 eV (51%) in RPBE.", "In 94 random steps of this kind, a second search with two to four times the tries found a path more than 0.1 eV lower, or one with no barrier, in 6, where barriers averaged 1.0 eV. Six slower ones hadn't ended, and neither search can find a mechanism that wasn't among its routes.", "On our structures, mostly of non-metals, VASP's single points repeated 133 of r²SCAN+rVV10's barriers to 0.008 eV on average (1% of their mean size), and 159 reaction energies to 0.012 eV (1%). A finer k-mesh moved such values by under 0.01 eV on average (under 1%), and by 0.17 eV at most.", "Energies are electronic ones, extrapolated to no smearing, with no zero-point, thermal or entropy terms and no spin–orbit coupling. They hold for this slab and coverage, and the slab's size wasn't varied for this case."], "reacting_bonds": {"where_the_product's_search_began": "the molecule's H atom bonds to the surface group's Cl atom, and the rest of the molecule stays on the surface", "bonds_to_form": ["H76–Cl74"], "bonds_to_break": ["H75–H76"], "pairs_that_the_search_drew_together": ["H75–Ga5"], "bonds_free_to_break_or_stay": ["Ga5–Cl74"]}, "outcome": "No path for this step was found, so the barrier is unknown. One search ended thus: “It reacted in another way first.” The product is the lowest that a separate search with the potential found, relaxed by DFT.", "values": [{"quantity": "barrier", "definition": "No path was found.", "eV": null}, {"quantity": "adsorption energy", "definition": "The energy of the adsorbed complex less that of the reactants apart. It's negative where the gas binds, before it reacts. Only places near the reacting sites were searched.", "eV": {"r²SCAN+rVV10": -0.11, "HSE06-D3(BJ)": -0.14, "rev-vdW-DF2": -0.08, "RPBE": 0.06, "ωB97M-V": -0.15}, "agreement": "The slab's 4 methods with dispersion agree on the sign, and span 0.07 eV, or 64% of r²SCAN+rVV10's value. RPBE, without dispersion, has the opposite sign to r²SCAN+rVV10.", "zero_point_term_to_add_eV": {"r²SCAN+rVV10": 0.07}}, {"quantity": "reaction energy", "definition": "The energy of the products apart less that of the reactants apart. It's negative where the step releases energy.", "eV": {"r²SCAN+rVV10": 1.14, "HSE06-D3(BJ)": 1.13, "rev-vdW-DF2": 1.11, "RPBE": 0.89, "ωB97M-V": 1.09}, "agreement": "The slab's 4 methods with dispersion agree on the sign, and span 0.05 eV, or 4% of r²SCAN+rVV10's value. RPBE, without dispersion, has the same sign as r²SCAN+rVV10.", "zero_point_term_to_add_eV": {"r²SCAN+rVV10": 0.06}}], "states": {"about": "All of these are r²SCAN+rVV10's, unless a key names another method. An atom's number is its place in the cell, and a bonded neighbour is any atom within about 1.3 times the sum of the covalent radii, which at a saddle can be a mere contact. Energies count from the surface before the step, with any arriving gas far away. Stiff vibrations are the harmonic ones above 1300 cm⁻¹, of the atoms around the reacting bonds alone. A slab's gap and edges are those of the whole thin slab at its k-points, surface states and underside included, so they aren't the material's own. Those points omit Γ, so they can overstate even the slab's gap, and serve only to compare states. Where a molecule has no bound empty level, its LUMO is a state of its box. The dipole is the whole cell's, and is positive where its positive end is on top.", "in_order": [{"state": "the surface before the step", "is": "a minimum", "lengths_Å": {"Ga5–Cl74": 2.19}, "stiff_vibrations_per_cm": [2196], "bonded_neighbours_Å": {"Ga5": "Cl74 2.19, As3 2.43, As17 2.45, As2 2.53", "Cl74": "Ga5 2.19"}, "bader_charges_e": {"Ga5": 0.99, "Cl74": -0.63}, "gap_eV": {"r²SCAN+rVV10": 1.8, "HSE06-D3(BJ)": 2.19}, "band_edges_from_the_vacuum_eV": {"r²SCAN+rVV10": {"highest_filled": -5.71, "lowest_empty": -3.91}, "HSE06-D3(BJ)": {"highest_filled": -5.9, "lowest_empty": -3.71}}, "dipole_e_Å": -0.3}, {"state": "the arriving gas", "is": "a molecule of H₂", "lengths_Å": {"H75–H76": 0.74}, "stiff_vibrations_per_cm": [4431], "bonded_neighbours_Å": {"H75": "H76 0.74", "H76": "H75 0.74"}, "bader_charges_e": {"H75": 0.0, "H76": 0.0}, "homo_lumo_gap_eV": {"r²SCAN+rVV10": 10.91, "HSE06-D3(BJ)": 11.48}}, {"state": "the adsorbed complex", "is": "a minimum off the path, the lowest that was found with the gas whole, which may lie at another site", "energy_eV": -0.11, "lengths_Å": {"H75–H76": 0.75, "H76–Ga6": 2.71, "H75–Ga6": 2.72}, "stiff_vibrations_per_cm": [2194, 4308], "bonded_neighbours_Å": {"Ga6": "As3 2.40, As18 2.42, As1 2.43", "H75": "H76 0.75", "H76": "H75 0.75"}, "bader_charges_e": {"Ga6": 0.7, "H75": -0.02, "H76": 0.01, "sum over the atoms from the gas": 0.0}, "gap_eV": {"r²SCAN+rVV10": 1.81, "HSE06-D3(BJ)": 2.21}, "dipole_e_Å": -0.26}, {"state": "the surface after the step", "is": "a minimum", "lengths_Å": {"H75–Ga5": 1.55}, "stiff_vibrations_per_cm": [1945, 2187], "bonded_neighbours_Å": {"Ga5": "H75 1.55, As3 2.44, As17 2.46, As2 2.55", "H75": "Ga5 1.55"}, "bader_charges_e": {"Ga5": 0.86, "H75": -0.35}, "gap_eV": {"r²SCAN+rVV10": 1.81, "HSE06-D3(BJ)": 2.2}, "band_edges_from_the_vacuum_eV": {"r²SCAN+rVV10": {"highest_filled": -5.46, "lowest_empty": -3.65}, "HSE06-D3(BJ)": {"highest_filled": -5.64, "lowest_empty": -3.44}}, "dipole_e_Å": -0.1}, {"state": "the leaving gas", "is": "a molecule of HCl", "lengths_Å": {"H76–Cl74": 1.28}, "stiff_vibrations_per_cm": [2973], "bonded_neighbours_Å": {"Cl74": "H76 1.28", "H76": "Cl74 1.28"}, "bader_charges_e": {"Cl74": -0.29, "H76": 0.29}, "homo_lumo_gap_eV": {"r²SCAN+rVV10": 7.77, "HSE06-D3(BJ)": 8.29}}]}, "structures": {"about": "Positions in Å of the reacting groups and the atoms that hold them, with the vacuum along +z. The slab is periodic in its plane, so two bonded atoms may be printed a cell apart. The minima and saddles are r²SCAN+rVV10's.", "the surface before the step": "As2 4.02 1.43 15.12; As3 8.00 1.10 15.52; Ga5 6.20 2.70 15.26; As17 6.00 4.13 13.28; Cl74 5.99 3.92 17.07", "the surface after the step": "As2 4.04 1.45 15.13; As3 7.98 1.14 15.52; Ga5 6.19 2.79 15.35; As17 6.00 4.11 13.29; H75 6.00 3.69 16.61"}, "run_times": ["relaxations with the learned potential PET-MAD and D3(BJ) (74 atoms): 25 s on 8 vCPUs (AMD EPYC).", "search for the step's paths with the learned potential PET-MAD and D3(BJ), 2 runs (76 atoms): 2,720 to 2,925 s each on 16 vCPUs (AMD EPYC, Intel Xeon).", "r²SCAN+rVV10 relaxation in our DFT code, with the learned potential PET-MAD choosing the steps, 10 runs (74 to 76 atoms): 66 to 211 s each on 16 vCPUs (AMD EPYC, Intel Xeon).", "r²SCAN+rVV10 single point in our DFT code, with a search for lower electronic states, 10 runs (74 to 76 atoms): 121 to 420 s each on 16 vCPUs (AMD EPYC, AMD EPYC 9755, Intel Xeon, Intel Xeon 6975P-C).", "r²SCAN+rVV10 relaxation of a molecule in our DFT code, with the learned potential PET-MAD choosing the steps, 2 runs (2 atoms): 15 to 55 s each on 8 vCPUs (AMD EPYC, Intel Xeon).", "r²SCAN+rVV10 single point of a molecule in our DFT code, with a search for lower electronic states, 2 runs (2 atoms): 18 to 19 s each on 8 vCPUs (AMD EPYC, AMD EPYC 9755).", "r²SCAN+rVV10 search for saddles and their ends in our DFT code, with the learned potential PET-MAD choosing the steps, 2 runs (76 atoms): 6,041 to 8,452 s each on 16 vCPUs (Intel Xeon).", "search for the lowest product with the learned potential PET-MAD and D3(BJ) (76 atoms): 84 s on 16 vCPUs (AMD EPYC).", "rev-vdW-DF2 single point of a molecule in our DFT code, with a search for lower electronic states, 2 runs (2 atoms): 9 to 13 s each on 8 vCPUs (AMD EPYC, AMD EPYC 9755).", "RPBE single point of a molecule in our DFT code, with a search for lower electronic states, 2 runs (2 atoms): 6 to 18 s each on 8 vCPUs (AMD EPYC, Intel Xeon).", "HSE06-D3(BJ) single point of a molecule in our DFT code, with a search for lower electronic states, 2 runs (2 atoms): 9 to 37 s each on 8 vCPUs (AMD EPYC, Intel Xeon).", "ωB97M-V single point of a molecule in our DFT code, with a search for lower electronic states, 2 runs (2 atoms): 22 to 101 s each on 8 vCPUs (AMD EPYC, Intel Xeon).", "rev-vdW-DF2 single point in our DFT code, with a search for lower electronic states, 6 runs (74 to 76 atoms): 76 to 243 s each on 16 vCPUs (AMD EPYC, AMD EPYC 9755, Intel Xeon 6975P-C).", "RPBE single point in our DFT code, with a search for lower electronic states, 6 runs (74 to 76 atoms): 59 to 141 s each on 16 vCPUs (AMD EPYC, AMD EPYC 9755, Intel Xeon 6975P-C).", "HSE06-D3(BJ) single point in our DFT code, with a search for lower electronic states, 6 runs (74 to 76 atoms): 22 to 30 s each on one H100.", "ωB97M-V single point in our DFT code, with a search for lower electronic states, 6 runs (74 to 76 atoms): 59 to 71 s each on one H100.", "r²SCAN+rVV10 force constants by finite differences in our DFT code, 6 runs (74 to 76 atoms): 712 to 4,701 s each on 16 vCPUs (AMD EPYC, AMD EPYC 9755, Intel Xeon, Intel Xeon 6975P-C, Intel Xeon Platinum 8488C).", "r²SCAN+rVV10 force constants by finite differences in our DFT code, 2 runs (2 atoms): 22 to 27 s each on 8 vCPUs (AMD EPYC, AMD EPYC 9755)."]}